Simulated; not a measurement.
{"formula": "Sr2Co(SeO3)3", "space_group": "P-1", "property": "refractive index and optical absorption", "method": {"name": "r²SCAN+U by independent particles, moved to HSE06's gap, without excitons, local fields, phonons or spin–orbit coupling", "program": "dft", "known_error": "We have no test on magnets, and in our tests on 54 other crystals with direct gaps over 1.2 eV, it missed the refractive index measured below the gap by 3% on average."}, "notes": ["In a magnet one shift for all transitions is crude, and those within an ion's own shell, which colour many such crystals, are missing.", "The onsets share the error of HSE06's gap. In our tests on 44 magnetic insulators of 3d metals, HSE06 missed the measured gap, mostly an edge of absorption, by 0.7 eV on average, and was usually too wide.", "The remaining notes are on the crystal's structure and ground state.", "In our tests on oxides, the gap in r²SCAN with a U missed measured ones by 0.5 eV on average, and was about as often too wide as too narrow.", "r²SCAN+U can choose the wrong magnetic order, or give one to a crystal that really has none."], "structure": {"cell": {"a": 7.343, "b": 7.659, "c": 8.749, "alpha": 103.37, "beta": 105.59, "gamma": 95.42}, "sites": [["Sr", "2i", 0.1262, 0.4845, 0.3053], ["Sr", "2i", 0.2539, 0.9106, 0.1102], ["Co", "2i", 0.4037, 0.6637, 0.745], ["Se", "2i", 0.134, 0.9162, 0.7048], ["Se", "2i", 0.2652, 0.3642, 0.9135], ["Se", "2i", 0.4027, 0.2102, 0.5427], ["O", "2i", 0.013, 0.1258, 0.1825], ["O", "2i", 0.0254, 0.2965, 0.8551], ["O", "2i", 0.1318, 0.6989, 0.5954], ["O", "2i", 0.2693, 0.5896, 0.9106], ["O", "2i", 0.3272, 0.3676, 0.116], ["O", "2i", 0.3356, 0.4204, 0.568], ["O", "2i", 0.3517, 0.9456, 0.8504], ["O", "2i", 0.3736, 0.7506, 0.3279], ["O", "2i", 0.4393, 0.1799, 0.3556]], "relaxed_in": "r²SCAN+U (U = 2.3 eV on Co)", "starting_structure": "a calculated one from the Materials Project"}, "values": {"refractive_index_at_long_wavelengths": 1.82, "electronic_permittivity": 3.32, "refractive_index_at_589_nm": 1.85, "refractive_index_at_589_nm_by_polarisation": {"at 45° from a": 1.83, "at 39° from b": 1.85, "at 44° from c": 1.88}, "birefringence_at_long_wavelengths": 0.047, "birefringence_at_589_nm": 0.05, "abbe_number": 39, "onset_of_direct_absorption_at_1_per_μm_eV": 4.63, "onset_above_band_gap_eV": 0.05, "onset_of_direct_absorption_at_10_per_μm_eV": 5.74, "direct_absorption_at_589_nm_per_μm": 0, "efficiency_of_an_ideal_solar_cell_0.5_μm_thick_by_direct_absorption_percent": 0.0}, "ground_state": {"method": "r²SCAN+U", "program": "dft", "energy_above_hull_meV_per_atom": 0, "magnetic_order": "antiferromagnetic"}, "notes_on_the_results": {"notes": ["Every transition is moved up by 1.08 eV, which makes the least direct gap 4.63 eV, as in HSE06. The band gap in HSE06 is 4.58 eV, and without phonons nothing is absorbed between the two.", "The transition across r²SCAN+U's least direct gap is weak: its Kane energy 2|p|²/m is 0.03 eV, as a mean over polarisations. The first transition at that point whose mean Kane energy is 1 eV or more lies 1.62 eV higher.", "Some polarisation reaches 1 per μm at 4.63 eV, and each has done so by 4.99 eV. But they don't all reach it at once until 5.37 eV.", "Up to 12 eV, the mean ε₂, smoothed, has peaks of 3.4 at 7.1 eV and 3.5 at 11.5 eV."]}, "run_times": {"this_property": ["HSE06 single point with band energies (60 atoms, 6 k-points, bands at 2 k-points, spin-polarised): 2.2 min on 32 vCPUs (AMD EPYC).", "r²SCAN+U single point with independent-particle optics (60 atoms, 60 k-points, 248 empty bands, spin-polarised): 1.8 h on 32 vCPUs (AMD EPYC).", "r²SCAN+U single point with independent-particle optics (60 atoms, 60 k-points, 1 k-point for the optics, 166 empty bands, spin-polarised): 14 min on 16 vCPUs (AMD EPYC).", "Together these used 62 vCPU-hours."]}}